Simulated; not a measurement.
{"formula": "Mo4Mn3", "space_group": "P6/mmm", "property": "optical response and colour of a metal", "method": {"name": "r²SCAN", "program": "dft", "known_error": "In our tests on 21 metals, its reflectance near 633 nm missed the measured one by 4 percentage points in the median, but by 19 to 28 in copper, TiN and AuAl₂, and in an earlier test by 38 in VN."}, "notes": ["The spectrum is that of independent particles, without local fields or spin–orbit coupling. The free electrons' damping isn't calculated, but taken as 0.1 eV. The transitions between bands are smeared by 0.1 eV, and their lifetimes, which would smooth peaks and dips, are left out.", "A reflectance is a flat surface's at normal incidence, and the colour is that of its mirror reflection in daylight. They and ε are means over polarisations. The film is free-standing and has that mean ε, and the sunlight is AM1.5G. The sphere is far smaller than the wavelength, and a value for a range is a mean over photon energy. The dip is the lowest clear local minimum from 390 to 750 nm, and its place is only rough.", "These are the figures of the magnetic order that is given, and can change much with that order. The plasma energy and colour can be far off if the moments are false. Its magnetic order, with its orbitals, has less symmetry than the structure, and so adds to any difference between polarisations. Domains, or warmth, would average that part out.", "The lowest plasmon is taken as the first energy at which ε₁ rises through zero with an ε₂ under 2, or under 5 if that zero is sharp. The strongest peak of energy loss can lie far higher. Over 8 eV ε₁ often grazes zero, so the plasmon can be many eV wide, and another zero could have counted. Its energy hasn't been tested against measurement.", "The remaining notes are on the crystal's structure and ground state.", "A non-collinear magnetic order, of which none was calculated, may be lower.", "r²SCAN can give a metal moments that are too large, or that the real one lacks, and can choose the wrong order."], "caution": "The crystal's structure or ground state is in some doubt; see the notes after the results.", "structure": {"cell": {"a": 4.88, "c": 4.861}, "sites": [["Mo", "2c", "1/3", "2/3", 0], ["Mo", "2e", 0, 0, 0.245], ["Mn", "3g", 0.5, 0, 0.5]], "relaxed_in": "r²SCAN", "starting_structure": "a calculated one from the Alexandria database"}, "values": {"unscreened_plasma_energy_of_free_electrons_eV": 2.15, "least_unscreened_plasma_energy_over_polarisations_eV": 1.7, "polarisation_of_plasmon_and_onset": "along c", "lowest_plasmon_eV": 11.19, "interband_onset_eV": null, "reflectance_percent": {"450 nm": 57, "550 nm": 60, "633 nm": 63, "650 nm": 63}, "permittivity_at_633_nm": {"ε1": -2.4, "ε2": 33}, "dip_in_reflectance": {"wavelength_nm": 410, "reflectance_percent": 55}, "interband_ε2": {"0.5 eV": 121, "0.75 eV": 82, "1 eV": 70, "1.25 eV": 56, "1.5 eV": 43, "2 eV": 32, "3 eV": 23, "5 eV": 14}, "plasmonic_quality_−ε1/ε2_at_633_nm": 0.07, "colour_CIELAB": {"L*": 82, "a*": 1, "b*": 3, "C*": 3}, "sunlight_absorbed_by_an_opaque_piece_percent": 35, "daylight_through_a_10_nm_film_percent": 14, "width_of_hyperbolic_range_eV": 0.0, "absorption_of_a_small_sphere_in_water_um2_per_um3": {"400 to 700 nm": 9.8, "700 to 1350 nm": 2.9}, "mean_interband_ε2_from_800_to_2500_nm": 71}, "ground_state": {"method": "r²SCAN", "program": "dft", "energy_above_hull_meV_per_atom": 108, "magnetic_order": "antiferromagnetic"}, "notes_on_the_results": {"notes": ["The free electrons' plasma energy is 2.15 eV (1.9 across c and 2.6 along c). The plasmon is given for light polarised along c, where the crystal conducts best. With the transitions between bands, the lowest plasmon lies at 11.19 eV, where that polarisation's ε₁ rises through zero and ε₂, with the free electrons' part, is 1.7.", "For light polarised along c, the ε₂ of the transitions between bands is already over 1 at 0.3 eV, the lowest energy that is looked at, so no onset is given. A clear window, in which it stays under 1 just above the plasmon, is looked for only where the plasmon lies under 5 eV.", "At 633 nm, by axis, ε is 0.78 + 32i across c and −8.8 + 33i along c. Depending on the polarisation, it reflects 61% across c and 66% along c, a contrast of 6 points by the unrounded values.", "The absorption of a small sphere of it in water has no strong, clear peak between 0.5 and 5 eV, but rises to 34 μm² per μm³ by 5 eV. The sphere's plasmon needs ε₁ near −3.5 and a small ε₂.", "From 0.3 eV, the lowest energy that is looked at, to 2.06 eV, ε₁ is negative for one polarisation and positive for another, and that is the widest of several such stretches. But to count as hyperbolic it has to be larger in size than ε₂ in both, and no such range is 0.05 eV wide. Within that stretch it comes nearest at 0.72 eV, where ε is 18 + 72i across c and −32 + 115i along c.", "The remaining notes are on the crystal's structure and ground state.", "In its magnetic order, a distortion strains the crystal by up to 0.4% and shifts atoms by up to 0.08 Å, which is averaged out in the structure that is given."]}, "run_times": {"this_property": ["r²SCAN single point with independent-particle optics (14 atoms, 500 k-points, 234 bands, k·p interpolation between the k-points, spin-polarised): 3.5 min on 16 vCPUs (AMD EPYC)."]}}